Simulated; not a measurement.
{"formula": "CsRb2K(TeO3)2", "space_group": "P321", "property": "relaxed structure and formation energy", "method": {"name": "r²SCAN", "program": "dft", "known_error": "On oxides and halides in our tests, it missed measured formation enthalpies by 0.07 eV per atom and volumes by 1% on average. Its competing phases and elements may have used any of our builds. Put on one zero, their energies agreed within 0.13 meV per atom in nine of ten, but about one magnetic run in fifty ended in another state."}, "notes": ["A learned potential took the relaxation's first steps, and DFT finished it. No distortion of lower symmetry was looked for, except any that an order of spins or orbitals brings, so the crystal may be unstable against one.", "The values with spin–orbit coupling rest on a further run, with no atom moved. All the others leave it out.", "The hull is built from a list of measured and predicted phases of these elements, in the same method. Most of those were relaxed by a learned potential and then loosely by DFT, which in a few left the potential's cell as it was.", "Our list of phases has no other structure of this formula, so none was compared.", "The gap in r²SCAN is typically 20 to 30% too narrow, by our tests."], "values": {"formation_energy_eV_per_atom": -1.614, "energy_above_hull_meV_per_atom": 11, "cohesive_energy_eV_per_atom": 3.67, "band_gap_eV": 3.84, "gap_is_direct": false, "least_direct_gap_eV": 4.03, "density_g_per_cm3": 4.06, "volume_Å3_per_atom": 23.65, "magnetic_order": "none", "formation_energy_with_spin_orbit_eV_per_atom": -1.606, "band_gap_with_spin_orbit_eV": 3.84, "least_direct_gap_with_spin_orbit_eV": 4.02, "dimensions_of_bonding": 3, "is_polar": false, "nearest_neighbours_Å": {"Te–O": 1.86, "K–O": 2.72, "Rb–O": 2.98, "Cs–O": 3.11}, "neighbours": {"Cs": "6 O at 3.11 Å, 2 K at 3.88 Å and 6 Te at 4.00 Å", "Rb": "9 O (3 at 2.98, 3 at 3.14 and 3 at 3.66 Å), 5 Te (1 at 3.51, 3 at 4.03 and 1 at 4.25 Å), 3 K at 3.89 Å and 3 Rb at 4.27 Å", "K": "6 O at 2.72 Å [KO₆ octahedron, angles 84 to 104°]", "Te": "3 O at 1.86 Å, 5 Rb (1 at 3.51, 3 at 4.03 and 1 at 4.25 Å) and 3 Cs at 4.00 Å", "O": "1 Te at 1.86 Å, 1 K at 2.72 Å, 3 Rb (1 at 2.98, 1 at 3.14 and 1 at 3.66 Å) and 1 Cs at 3.11 Å"}, "lowest_mixture_of_other_formulas": [{"formula": "CsRbTeO3", "space_group": "P-3m1", "share_of_atoms": 0.5, "formation_energy_eV_per_atom": -1.624, "structure_is_from": "OQMD"}, {"formula": "RbKTeO3", "space_group": "P321", "share_of_atoms": 0.5, "formation_energy_eV_per_atom": -1.627, "structure_is_from": "OQMD"}], "energy_above_that_mixture_meV_per_atom": 11}, "structure": {"cell": {"a": 6.497, "c": 7.763}, "sites": [["Cs", "1a", 0, 0, 0], ["Rb", "2d", "1/3", "2/3", 0.3692], ["K", "1b", 0, 0, 0.5], ["Te", "2d", "1/3", "2/3", 0.822], ["O", "6g", 0.1361, 0.7566, 0.7131]], "relaxed_in": "r²SCAN", "before_relaxation": {"source": "a calculated one from the Open Quantum Materials Database", "space_group": "P321", "cell": {"a": 6.509, "c": 7.613}, "sites": [["Cs", "1a", 0, 0, 0], ["Rb", "2d", "1/3", "2/3", 0.3637], ["K", "1b", 0, 0, 0.5], ["Te", "2d", "1/3", "2/3", 0.8295], ["O", "6g", 0.1318, 0.7547, 0.7179]]}}, "notes_on_the_results": {"notes": ["The formation energy is relative to bcc Cs, bcc Rb, bcc K, trigonal Te and O₂ molecules.", "No moments survive from a start with parallel spins.", "The band gap is indirect, from Γ to K. The least direct gap lies at a point near k = (0.33, 0.33, 0.11). Here k is in the reciprocal axes of the conventional cell."]}, "run_times": {"relaxation_and_ground_state": ["The learned potential PET-MAD, first guess at the structure, which DFT may not use (12 atoms): 25 s on 4 vCPUs (Intel Xeon).", "r²SCAN single point, 3 runs (12 atoms): from 12 s (18 k-points) to 28 s (144 k-points) on 4 vCPUs (Intel Xeon), summing to 61 s.", "r²SCAN relaxation (12 atoms, 36 k-points, 5 steps): 24 s on 4 vCPUs (Intel Xeon).", "r²SCAN single point with band energies, 3 runs (12 atoms, 36 k-points): from 19 s (bands at 27 k-points) to 44 s (bands at 55 k-points) on 4 vCPUs (Intel Xeon), summing to 91 s.", "r²SCAN+SOC single point with band energies (12 atoms, 18 k-points, bands at 12 k-points): 8 s on 16 vCPUs (AMD EPYC).", "Together these used 16 vCPU-minutes."]}}